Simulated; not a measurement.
{"formula": "AgGaTeS", "space_group": "Cc", "property": "surface energy and band edges", "of": {"face": "(0 1 0)", "termination": "GaS, with Te at 0.21 Å beneath it as cut"}, "method": {"name": "r²SCAN+rVV10 on a slab, with HSE06 for the band edges that are marked so", "program": "dft", "known_error": "In our tests on ten faces, ionisation energies were on average 0.4 eV off in HSE06 and 0.8 in r²SCAN, and up to 1.1 and 1.7 too low (MgO), and seven faces' affinities 0.3 and 0.4 eV off on average, and up to 0.9 and 1.2; the surface energy is untested."}, "notes": ["The cut breaks 4.2 Ag–Te (2.81 Å) and 4.2 Ga–S (2.31 Å) bonds per nm², for the two new faces together.", "The slab is bare and stoichiometric. A learned potential (PET-OMat) chose its cut and starting positions, from which r²SCAN+rVV10 relaxed it, with its middle held. A reconstruction may have been missed.", "The values leave out spin–orbit coupling.", "The remaining notes are on the crystal's structure and ground state.", "r²SCAN+rVV10 puts Cu's and Ag's filled d levels too high, so such a compound's gap is typically 0.6 to 1.1 eV too narrow, and can close."], "structure": {"cell": {"a": 8.519, "b": 8.545, "c": 6.87, "beta": 125.84}, "sites": [["Ag", "4a", 0, 0.152, 0], ["Ga", "4a", 0.0377, 0.3894, 0.5004], ["Te", "4a", 0.1611, 0.1314, 0.7473], ["S", "4a", 0.1377, 0.3969, 0.253]], "relaxed_in": "r²SCAN+rVV10", "starting_structure": "a calculated one, made by putting other elements into a structure from the Materials Project or the Crystallography Open Database and relaxing it with the learned potential PET-OMat", "slab": {"atoms": 40, "thickness_A": 21.4, "surface_cell": {"a": 6.87, "b": 7.16, "gamma": 105.3}}}, "values": {"surface_energy_J_per_m2": 0.47, "ionisation_energy_eV": 5.52, "electron_affinity_eV": 4.43, "ionisation_energy_hse06_eV": 5.83, "electron_affinity_hse06_eV": 4.2, "gap_at_face_eV": 1.09, "tensile_surface_stress_averaged_over_directions_N_per_m": 0.6, "outer_atoms_move_out_from_slab_middle_A": {"Ga": -0.61, "S": 0.26}}, "ground_state": {"method": "r²SCAN+rVV10", "program": "dft", "energy_above_hull_meV_per_atom": 27, "magnetic_order": "none"}, "notes_on_the_results": {"notes": ["Another cut of this face gives 0.45 J/m²."]}, "run_times": {"this_property": ["The learned potential PET-OMat, first guess at the structure, which DFT may not use (8 atoms): 8 s on 4 vCPUs (Intel Xeon).", "The learned potential PET-OMat, screening and relaxations of candidate slabs, 5 runs (at most 128 atoms): from 42 s (1 face) to 3.9 min (13 faces) on 16 vCPUs (Intel Xeon), summing to 7.8 min.", "r²SCAN+rVV10 relaxation in a fixed cell, 6 runs (cell with vacuum): from 28 s (24 atoms, 9 k-points, 5 steps) to 69 s (64 atoms, 3 k-points, 6 steps) on 16 vCPUs (AMD EPYC), summing to 4.5 min.", "r²SCAN+rVV10 single point, 9 runs: from 13 s (8 atoms, 54 k-points) to 72 s (24 atoms, 9 k-points, cell with vacuum) on 4 vCPUs (AMD EPYC), summing to 4.9 min.", "r²SCAN+rVV10 single point, 11 runs (cell with vacuum): from 16 s (40 atoms, 2 k-points) to 69 s (64 atoms, 8 k-points) on 16 vCPUs (AMD EPYC), summing to 6.1 min.", "r²SCAN+rVV10 single point with band energies, 3 runs (cell with vacuum): from 61 s (40 atoms, 9 k-points, bands at 20 k-points) to 3.0 min (64 atoms, 8 k-points, bands at 17 k-points) on 16 vCPUs (AMD EPYC), summing to 5.0 min.", "r²SCAN+rVV10 single point with band energies, 2 runs (8 atoms, bands at 1 k-point): 11 s (36 k-points) and 17 s (75 k-points) on 4 vCPUs (AMD EPYC).", "HSE06 single point with band energies (8 atoms, 75 k-points, bands at 4 k-points): 43 s on 16 vCPUs (AMD EPYC).", "HSE06 single point, 3 runs (cell with vacuum): from 5.3 min (24 atoms, 4 k-points) to 6.5 min (40 atoms, 2 k-points) on 16 vCPUs (AMD EPYC), summing to 17 min.", "Together these used 11 vCPU-hours.", "These runs were for 8 cuts of its faces together."]}}